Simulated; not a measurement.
{"material": "Ru(0001) on PbF₂(110) (fluorite structure)", "family": "metal films on oxides and halides", "design": {"metal": "Ru(0001)", "substrate": "PbF2(110)"}, "interface": "Ru(0001) on PbF₂(110) (fluorite structure)", "metal_structure": "hcp", "model": "A clean film on a clean face, at 0 K. It is strained to a common cell with at least six of its atoms to a layer, and never to a smaller one or a multiple of that, even where the two lattices match, so it usually meets the face at many different sites. The work of adhesion is the work to part them, or twice the metal's surface energy if that is less. The contact angle follows from it by the Young–Dupré equation.", "method": "r²SCAN+rVV10 with PAW at 450 eV, in the DFT code. The learned potential PET-MAD searched for the face's reconstruction and the film's placing, and DFT relaxed the lowest that it found, with the ceramic's lower half held and the film's outer layers rigid. There is no dipole correction. Each material's crystal and surface energy, and an insulator's band edges, were calculated once beforehand, and aren't among this design's timed runs.", "check_against_measurements": {"summary": "The work of adhesion was compared with published wetting, mostly read at second hand (Harding 1970, Ogino 1973, Li 1992, Gladkikh 2015, and others). Nearly all is of liquid drops, whose works were divided by 0.78, the median ratio of the liquids' measured tensions to the calculated surface energies. On 46 pairs, changes were 0.73 J/m² off, against 0.84 for predicting none, but changes of substrate alone were no better than predicting none, and Fe, Co and Ni on silica came out about 1 J/m² too low. So the least change is supported only for a change of metal. A single contact angle, fitted to all pairs, does better, at 0.60. Pairs that reacted in the laboratory were left out, though some are allowed here, such as Ti on MgO. The angle was not scored, and the height and the barrier are unchecked. Three pairs that were found later, on Y₂O₃ and BaTiO₃, were missed by 0.4 to 0.6 J/m², and leave those figures nearly as they are. Only 16 of the listed crystals were compared, so the rest are unchecked, as are films of Sb, Bi and compounds.", "properties": {"work of adhesion": {"bar": "missed, with an error in a change of 0.73 J/m² where at most 0.45 was allowed, and 73% of signs right where 80% were needed", "least_change_taken_as_resolved": "0.8 J/m²"}}, "failed": {"a work of adhesion's change between two substrates": "an error in a change of 0.68 J/m², against a bar of 0.45 and 0.60 for predicting no change"}}, "warnings": ["There is no spin–orbit coupling, which weakens the bonds of metallic bismuth, and lowers the conduction edge of a compound of lead or bismuth."], "caution": "Some of these results are doubtful; see the notes after them.", "work_of_adhesion_J_per_m2": 0.84, "work_to_part_J_per_m2": 0.84, "work_to_part_before_sides_relax_J_per_m2": 1.55, "work_to_part_by_PET_MAD_J_per_m2": 0.4, "given_back_as_sides_relax_J_per_m2": {"film": 0.04, "ceramic": 0.68}, "contact_angle_degrees": 138, "metal_surface_energy_J_per_m2": 3.24, "ceramic_surface_energy_mean_of_both_faces_J_per_m2": 0.43, "first_layer_above_highest_ceramic_atom_angstrom": 2.19, "first_layer_to_nearest_ceramic_atom": {"Ru–F": {"least_angstrom": 2.16, "mean_angstrom": 2.92, "film_atoms": 15, "film_atoms_near_the_least": 6, "near_means_within_angstrom": 0.35}, "Ru–Pb": {"least_angstrom": 2.77, "mean_angstrom": 3.28, "film_atoms": 15, "film_atoms_near_the_least": 5, "near_means_within_angstrom": 0.35}}, "in_the_top_angstrom_of_a_cell_of_the_bare_face": "1 Pb and 2 F", "area_angstrom2": 98.1, "film_principal_strains": [0.0302, 0.0093], "angle_as_laid_between_film_shortest_in_plane_bond_and_face_shortest_repeat_degrees": 0.0, "k_mesh": [3, 2, 1], "electron_barrier_with_HSE06_edges_eV": 2.35, "ceramic_HSE06_gap_on_its_mesh_eV": 5.75, "barrier_range_over_the_middle_atoms_eV": 0.87, "barrier_definition": "The bulk's HSE06 conduction edge, lined up on the electrostatic potential at the slab's middle atoms, less the slab's r²SCAN+rVV10 Fermi level. The range is the span of those atoms' line-ups. That span is between single sites of a thin, relaxed slab, and isn't the mean's error. In 173 test designs the innermost atoms alone moved the mean by at most about 0.25 eV.", "bulk_HSE06_and_r2SCAN_edges_seconds_on_16_CPUs": 18, "crystals": ["PbF₂ is indexed in Fm-3m, with a = 5.891 Å, as DFT relaxed it. It started from the Crystallography Open Database's entry 9014557, which PET-MAD relaxed first."], "structure_relaxed_by_PET_MAD": {"cell_angstrom": [[-8.331, 0.0, 0.0], [-4.165, -11.781, 0.0], [0.0, 0.0, 26.003]], "elements": ["F", "F", "F", "F", "Pb", "Pb", "Pb", "Pb", "F", "F", "F", "F", "F", "F", "F", "F", "Pb", "Pb", "Pb", "Pb", "F", "F", "F", "F", "F", "F", "F", "F", "Pb", "Pb", "Pb", "Pb", "F", "F", "F", "F", "F", "F", "F", "F", "Pb", "Pb", "Pb", "Pb", "F", "F", "F", "F", "Ru", "Ru", "Ru", "Ru", "Ru", "Ru", "Ru", "Ru", "Ru", "Ru", "Ru", "Ru", "Ru", "Ru", "Ru", "Ru", "Ru", "Ru", "Ru", "Ru", "Ru", "Ru", "Ru", "Ru", "Ru", "Ru", "Ru", "Ru", "Ru", "Ru", "Ru", "Ru", "Ru", "Ru", "Ru", "Ru", "Ru", "Ru", "Ru", "Ru", "Ru", "Ru", "Ru", "Ru", "Ru", "Ru", "Ru", "Ru", "Ru", "Ru", "Ru", "Ru", "Ru", "Ru", "Ru", "Ru", "Ru", "Ru", "Ru", "Ru"], "positions_angstrom": [[-6.249, -4.524, 5.55], [-2.083, -4.524, 5.55], [-6.249, -10.415, 5.55], [-10.414, -10.415, 5.55], [-8.324, -5.891, 5.5], [-4.159, -5.891, 5.5], [-4.159, -0.001, 5.5], [-8.324, -0.001, 5.5], [-6.249, -1.369, 5.549], [-2.083, -1.369, 5.549], [-6.249, -7.26, 5.549], [-10.414, -7.26, 5.549], [-8.331, -1.473, 7.384], [-4.165, -1.473, 7.384], [-8.331, -7.363, 7.384], [-4.165, -7.363, 7.384], [-6.248, -2.945, 7.384], [-2.083, -2.945, 7.384], [-6.248, -8.836, 7.384], [-10.413, -8.836, 7.384], [-8.331, -4.418, 7.384], [-4.165, -4.418, 7.384], [-8.331, -10.309, 7.384], [-4.165, -10.309, 7.384], [-6.243, -4.183, 9.716], [-2.077, -4.456, 9.486], [-6.229, -10.392, 9.709], [-10.414, -10.253, 9.589], [-8.3, -5.958, 9.522], [-4.202, -5.945, 9.532], [-4.151, 0.036, 9.642], [-0.03, 0.019, 9.644], [-6.224, -1.26, 9.492], [-2.073, -1.48, 9.629], [-6.245, -6.909, 9.034], [-10.414, -7.227, 9.467], [-8.771, -1.484, 11.917], [-3.74, -1.491, 11.912], [-8.163, -8.195, 10.598], [-4.332, -8.171, 10.617], [-6.251, -2.687, 11.563], [-2.085, -3.133, 11.553], [-6.248, -9.058, 11.778], [-10.416, -8.827, 11.45], [-7.945, -4.269, 11.968], [-4.563, -4.276, 11.971], [-8.935, -10.799, 11.96], [-3.586, -10.781, 11.959], [-10.428, -3.946, 14.24], [-7.689, -3.954, 14.153], [-13.165, -3.957, 14.154], [-11.791, -6.258, 14.231], [-9.061, -6.259, 14.23], [-14.593, -6.284, 14.222], [-13.188, -8.562, 14.22], [-10.428, -8.558, 14.22], [-15.997, -8.562, 14.217], [-14.593, -10.954, 14.201], [-11.842, -10.938, 14.125], [-9.013, -10.94, 14.125], [-16.015, -13.291, 14.121], [-13.172, -13.29, 14.123], [-10.43, -13.32, 14.2], [-11.826, -4.662, 16.257], [-9.023, -4.662, 16.255], [-14.591, -4.648, 16.212], [-13.204, -7.02, 16.265], [-10.426, -7.023, 16.268], [-7.648, -7.02, 16.265], [-14.59, -9.383, 16.246], [-11.813, -9.396, 16.235], [-9.035, -9.396, 16.234], [-15.998, -11.742, 16.205], [-13.182, -11.742, 16.205], [-10.425, -11.718, 16.192], [-17.351, -14.101, 16.2], [-14.591, -14.055, 16.198], [-11.83, -14.102, 16.201], [-10.425, -3.889, 18.375], [-7.648, -3.889, 18.375], [-13.202, -3.889, 18.375], [-11.813, -6.246, 18.375], [-9.036, -6.246, 18.375], [-14.59, -6.246, 18.375], [-13.202, -8.602, 18.375], [-10.425, -8.602, 18.375], [-15.979, -8.602, 18.375], [-14.59, -10.958, 18.375], [-11.813, -10.958, 18.375], [-9.036, -10.958, 18.375], [-15.979, -13.314, 18.375], [-13.202, -13.314, 18.375], [-10.425, -13.314, 18.375], [-11.813, -4.675, 20.503], [-9.036, -4.675, 20.503], [-14.59, -4.675, 20.503], [-13.202, -7.031, 20.503], [-10.425, -7.031, 20.503], [-7.648, -7.031, 20.503], [-14.59, -9.387, 20.503], [-11.813, -9.387, 20.503], [-9.036, -9.387, 20.503], [-15.979, -11.744, 20.503], [-13.202, -11.744, 20.503], [-10.425, -11.744, 20.503], [-17.367, -14.1, 20.503], [-14.59, -14.1, 20.503], [-11.813, -14.1, 20.503]]}, "structure_relaxed_by_DFT": {"cell_angstrom": [[-8.331, 0.0, 0.0], [-4.165, -11.781, 0.0], [0.0, 0.0, 26.003]], "elements": ["F", "F", "F", "F", "Pb", "Pb", "Pb", "Pb", "F", "F", "F", "F", "F", "F", "F", "F", "Pb", "Pb", "Pb", "Pb", "F", "F", "F", "F", "F", "F", "F", "F", "Pb", "Pb", "Pb", "Pb", "F", "F", "F", "F", "F", "F", "F", "F", "Pb", "Pb", "Pb", "Pb", "F", "F", "F", "F", "Ru", "Ru", "Ru", "Ru", "Ru", "Ru", "Ru", "Ru", "Ru", "Ru", "Ru", "Ru", "Ru", "Ru", "Ru", "Ru", "Ru", "Ru", "Ru", "Ru", "Ru", "Ru", "Ru", "Ru", "Ru", "Ru", "Ru", "Ru", "Ru", "Ru", "Ru", "Ru", "Ru", "Ru", "Ru", "Ru", "Ru", "Ru", "Ru", "Ru", "Ru", "Ru", "Ru", "Ru", "Ru", "Ru", "Ru", "Ru", "Ru", "Ru", "Ru", "Ru", "Ru", "Ru", "Ru", "Ru", "Ru", "Ru", "Ru", "Ru"], "positions_angstrom": [[-6.249, -4.524, 5.55], [-2.083, -4.524, 5.55], [-6.249, -10.415, 5.55], [-10.414, -10.415, 5.55], [-8.324, -5.891, 5.5], [-4.159, -5.891, 5.5], [-4.159, -0.001, 5.5], [-8.324, -0.001, 5.5], [-6.249, -1.369, 5.549], [-2.083, -1.369, 5.549], [-6.249, -7.26, 5.549], [-10.414, -7.26, 5.549], [-8.331, -1.473, 7.384], [-4.165, -1.473, 7.384], [-8.331, -7.363, 7.384], [-4.165, -7.363, 7.384], [-6.248, -2.945, 7.384], [-2.083, -2.945, 7.384], [-6.248, -8.836, 7.384], [-10.413, -8.836, 7.384], [-8.331, -4.418, 7.384], [-4.165, -4.418, 7.384], [-8.331, -10.309, 7.384], [-4.165, -10.309, 7.384], [-6.262, -4.122, 9.714], [-2.077, -4.472, 9.448], [-6.247, -10.407, 9.73], [-10.421, -10.297, 9.504], [-8.313, -6.012, 9.536], [-4.186, -6.013, 9.531], [-4.126, 0.079, 9.643], [-0.046, 0.074, 9.64], [-6.244, -1.281, 9.472], [-2.091, -1.536, 9.602], [-6.249, -6.877, 9.007], [-10.416, -7.182, 9.422], [-8.796, -1.476, 11.816], [-3.723, -1.476, 11.815], [-8.276, -8.405, 10.251], [-4.231, -8.39, 10.251], [-6.258, -2.643, 11.455], [-2.093, -3.117, 11.415], [-6.254, -8.779, 11.698], [-10.418, -8.886, 11.319], [-7.956, -4.176, 11.853], [-4.565, -4.178, 11.855], [-9.009, -10.852, 11.846], [-3.507, -10.85, 11.843], [-10.425, -3.958, 14.086], [-7.695, -3.942, 14.029], [-13.158, -3.942, 14.029], [-11.793, -6.261, 14.074], [-9.059, -6.262, 14.074], [-14.592, -6.287, 14.047], [-13.155, -8.552, 14.07], [-10.425, -8.541, 14.071], [-16.024, -8.553, 14.07], [-14.59, -10.919, 14.028], [-11.832, -10.932, 14.001], [-9.021, -10.933, 14.003], [-16.002, -13.279, 14.011], [-13.179, -13.28, 14.011], [-10.425, -13.301, 14.064], [-11.82, -4.656, 16.087], [-9.033, -4.657, 16.087], [-14.592, -4.653, 16.043], [-13.219, -7.003, 16.102], [-10.426, -6.999, 16.088], [-7.635, -7.003, 16.101], [-14.592, -9.384, 16.075], [-11.82, -9.385, 16.084], [-9.033, -9.385, 16.084], [-15.983, -11.723, 16.051], [-13.2, -11.723, 16.052], [-10.426, -11.71, 16.053], [-17.361, -14.087, 16.049], [-14.592, -14.065, 16.054], [-11.822, -14.086, 16.05], [-10.428, -3.878, 18.163], [-7.652, -3.878, 18.163], [-13.205, -3.878, 18.163], [-11.817, -6.234, 18.163], [-9.04, -6.234, 18.163], [-14.594, -6.234, 18.163], [-13.205, -8.591, 18.163], [-10.428, -8.591, 18.163], [-15.982, -8.591, 18.163], [-14.594, -10.947, 18.163], [-11.817, -10.947, 18.163], [-9.04, -10.947, 18.163], [-15.982, -13.303, 18.163], [-13.205, -13.303, 18.163], [-10.428, -13.303, 18.163], [-11.817, -4.664, 20.291], [-9.04, -4.664, 20.291], [-14.594, -4.664, 20.291], [-13.205, -7.02, 20.291], [-10.428, -7.02, 20.291], [-7.651, -7.02, 20.291], [-14.594, -9.376, 20.291], [-11.817, -9.376, 20.291], [-9.04, -9.376, 20.291], [-15.982, -11.732, 20.291], [-13.205, -11.732, 20.291], [-10.428, -11.732, 20.291], [-17.371, -14.089, 20.291], [-14.594, -14.089, 20.291], [-11.817, -14.089, 20.291]]}, "notes_on_the_results": {"warnings": ["The ceramic's top, from which the height is taken, is at its highest F, and 0.33 Å above the bare face's. Of the atoms in its outer 1 Å, 6 of 8 F have risen by 0.34 to 0.38 Å, 1 of 4 Pb has risen by 0.17 Å, 2 of 8 F have sunk by 1.22 Å and 2 of 4 Pb have sunk by 0.11 to 0.21 Å. The rest have kept their heights within 0.1 Å."]}, "run_times": ["search of a film's placings with PET-MAD (108 atoms): 98 s on 16 vCPUs (AMD EPYC).", "r²SCAN+rVV10 relaxation of a slab, 6 runs (48 to 108 atoms): 40 to 413 s each on 16 vCPUs (AMD EPYC).", "r²SCAN+rVV10 levels of a slab (108 atoms): 66 s on 16 vCPUs (AMD EPYC)."]}